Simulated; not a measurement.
{"formula": "BaAg2SeS", "space_group": "I4cm", "property": "orbital make-up of the electronic states", "method": {"name": "r²SCAN+rVV10, with Löwdin's projections of the states", "program": "our DFT code", "known_error": "In our tests on 61 crystals, our DFT code and VASP agreed within 0.05 eV on a centre and 1 point on a share nine times in ten, but another choice of orbitals often changes a share by 10 to 60% of itself, and typically moves a centre by 0.1 eV, or by 0.3 for an early metal's d and 0.7 for a metal's p."}, "notes": ["Our DFT code projects the states on free atoms' orbitals, made orthogonal by Löwdin's method, and our own script averages over energy, so counts and shares are approximate.", "A shell's centre is the mean energy of the middle 80% of its filled states, over all its element's atoms, and its marks are the means around their 10% and 90% points. Its count includes its share of the bonds, so a formally empty shell has one too.", "Energies are from the valence-band top, and states are counted down to −12 eV, or −17 for Ba 5p, Se 4p and S 3p. A shell may have gaps between its marks, so its centre is a mean and needn't be a level. Weight in a distant band can pull a mark far out, and the centre too.", "The shares of the highest filled and the lowest empty state are means over any states that are degenerate with them. Those within 0.3 eV can differ, since a flatter band nearby can outweigh that state.", "The empty d shell of Ba is projected on for the shares, and not for the counts.", "The d shell of Ba is wide enough to take in part of the neighbours' states, so its weight in the filled states can be too high.", "These states are calculated without spin–orbit coupling, which would split Ba 5p and Se 4p.", "The remaining notes are on the crystal's structure and ground state.", "r²SCAN+rVV10 puts Cu's and Ag's filled d levels too high, so such a compound's gap is typically 0.6 to 1.1 eV too narrow, and can close."], "caution": "Some of these results are doubtful; see the notes after them.", "values": {"filled_shells": {"Ag 4d": {"electrons_per_atom": 9.9, "centre_eV": -3.4, "lower_mark_eV": -4.4, "upper_mark_eV": -1.7}, "Ba 5p": {"electrons_per_atom": 6.0, "centre_eV": -12.35, "lower_mark_eV": -13.1, "upper_mark_eV": -11.3}, "Se 4p": {"electrons_per_atom": 5.3, "centre_eV": -1.65, "lower_mark_eV": -3.8, "upper_mark_eV": -0.4}, "S 3p": {"electrons_per_atom": 5.1, "centre_eV": -2.58, "lower_mark_eV": -5.0, "upper_mark_eV": -0.4}}, "shares_within_0.3_eV_of_the_valence_band_top_percent": {"S 3p": 34, "Se 4p": 32, "Ag 4d": 26, "Ba 5d": 3, "the rest": 5}, "shares_within_0.3_eV_of_the_conduction_band_bottom_percent": {"Se 4p": 8, "S 3p": 8, "Ag 4d": 7, "the rest": 77}, "shares_of_the_highest_filled_state_percent": {"Se 4p": 35, "S 3p": 33, "Ag 4d": 28, "Ba 5d": 1, "the rest": 4}, "shares_of_the_lowest_empty_state_percent": {"Ag 4d": 7, "Se 4p": 5, "S 3p": 4, "the rest": 84}}, "structure": {"cell": {"a": 6.479, "c": 12.807}, "sites": [["Ag", "8c", 0.1612, 0.6612, 0], ["Ba", "4a", 0, 0, 0.2119], ["Se", "4b", 0.5, 0, 0.1787], ["S", "4a", 0, 0, 0.449]], "relaxed_in": "r²SCAN+rVV10", "starting_structure": "a calculated one from the Alexandria database"}, "ground_state": {"method": "r²SCAN+rVV10", "program": "our DFT code", "energy_above_hull_meV_per_atom": 79, "magnetic_order": "none"}, "notes_on_the_results": {"notes": ["The highest energy at which Ba 5p holds most of the states is −11.56 eV, with no empty range between that and the next filled states.", "The rest of the states lies in shells that aren't named, such as most elements' outer s, or in no orbital, as between the atoms. At the conduction-band bottom it is so large that the named shells are a poor description. Most metals' empty p shells aren't projected on, so their neighbours' counts and shares take in part of that weight."]}, "run_times": {"this_property": ["Our DFT code, r²SCAN+rVV10 single point with density of states, 2 runs (10 atoms, 5×5×5 k-mesh, 10×10×10 k-mesh for the density of states): 31 to 38 s each on 16 vCPUs (AMD EPYC).", "Of these, the runs added for the analysis of the shells (methods run: r²SCAN+rVV10) used 8.3 vCPU-minutes.", "Of these, the runs added for the analysis of the band edges (methods run: r²SCAN+rVV10) used 10 vCPU-minutes.", "A calculation may also rest on runs that weren't added for it."]}}